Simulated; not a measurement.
{"formula": "TaNbAl2", "space_group": "P4/mmm", "property": "relaxed structure and formation energy", "method": {"name": "r²SCAN", "program": "dft", "known_error": "On alloys and other crystals with few anions or none in our tests, it missed measured formation enthalpies by 0.05 eV per atom and volumes by 1.5% on average. Its competing phases and elements may have used any of our builds. Put on one zero, their energies agreed within 0.13 meV per atom in nine of ten, but about one magnetic run in fifty ended in another state."}, "notes": ["A learned potential took the relaxation's first steps, and DFT finished it. No distortion of lower symmetry was looked for, except any that an order of spins or orbitals brings, so the crystal may be unstable against one.", "The values with spin–orbit coupling rest on a further run, with no atom moved. All the others leave it out.", "The hull is built from a list of measured and predicted phases of these elements, in the same method. Most of those were relaxed by a learned potential and then loosely by DFT, which in a few left the potential's cell as it was.", "In our tests the cohesive energies of 22 transition metals missed by 0.4 eV per atom on average, and a compound carries its elements' errors in proportion.", "The states at the Fermi level are averaged over about 0.1 eV.", "The formation energy is relative to bcc Ta, bcc Nb and fcc Al.", "Our list of phases has no other structure of this formula, so none was compared."], "caution": "Some of these results are doubtful; see the notes after them.", "structure": {"cell": {"a": 3.992, "c": 4.173}, "sites": [["Ta", "1a", 0, 0, 0], ["Nb", "1c", 0.5, 0.5, 0], ["Al", "2e", 0, 0.5, 0.5]], "relaxed_in": "r²SCAN", "before_relaxation": {"source": "a calculated one from the Alexandria database", "space_group": "P4/mmm", "cell": {"a": 4.007, "c": 4.195}, "sites": [["Ta", "1a", 0, 0, 0], ["Nb", "1c", 0.5, 0.5, 0], ["Al", "2e", 0, 0.5, 0.5]]}}, "values": {"formation_energy_eV_per_atom": -0.309, "energy_above_hull_meV_per_atom": 75, "cohesive_energy_eV_per_atom": 5.7, "band_gap_eV": 0.0, "states_at_fermi_level_per_eV_per_atom": 0.41, "unenhanced_sommerfeld_coefficient_mJ_per_K2_per_mol_of_atoms": 0.97, "density_g_per_cm3": 8.19, "volume_Å3_per_atom": 16.62, "magnetic_order": "none", "formation_energy_with_spin_orbit_eV_per_atom": -0.31, "band_gap_with_spin_orbit_eV": 0.0, "states_at_fermi_level_with_spin_orbit_per_eV_per_atom": 0.4, "dimensions_of_bonding": 3, "is_polar": false, "nearest_neighbours_Å": {"Al–Al": 2.82, "Ta–Nb": 2.82}, "neighbours": {"Ta": "4 Nb at 2.82 Å and 8 Al at 2.89 Å [cuboctahedron]", "Nb": "4 Ta at 2.82 Å and 8 Al at 2.89 Å [cuboctahedron]", "Al": "4 Al at 2.82 Å, 4 Ta at 2.89 Å and 4 Nb at 2.89 Å [cuboctahedron]"}, "shortest_distances_of_other_pairs_Å": {"Ta–Ta": 3.99, "Nb–Nb": 3.99}, "lowest_mixture_of_other_formulas": [{"formula": "NbAl3", "space_group": "I4/mmm", "share_of_atoms": 0.4, "formation_energy_eV_per_atom": -0.481, "structure_is_from": "the Materials Project"}, {"formula": "Ta2Al", "space_group": "P4_2/mnm", "share_of_atoms": 0.375, "formation_energy_eV_per_atom": -0.302, "structure_is_from": "the Materials Project"}, {"formula": "Nb2Al", "space_group": "P4_2/mnm", "share_of_atoms": 0.225, "formation_energy_eV_per_atom": -0.349, "structure_is_from": "the Materials Project"}], "energy_above_that_mixture_meV_per_atom": 75}, "notes_on_the_results": {"notes": ["In a separate calculation of its elastic constants at 0 K, a strain lowered the structure's energy, so it came out mechanically unstable. These values are for it undistorted.", "No lower state came from starting with parallel or opposed spins."]}, "run_times": {"relaxation_and_ground_state": ["The learned potential PET-MAD, first guess at the structure, which DFT may not use (4 atoms): 17 s on 4 vCPUs (AMD EPYC).", "r²SCAN single point, 11 runs: from 3 s (4 atoms, 128 k-points, spin-polarised) to 19 s (8 atoms, 250 k-points, spin-polarised, light settings) on 4 vCPUs, summing to 63 s.", "r²SCAN relaxation (4 atoms, 588 k-points, 5 steps): 13 s on 4 vCPUs (Intel Xeon).", "r²SCAN relaxation (4 atoms, 3,136 k-points, 5 steps): 9 s on 16 vCPUs (Intel Xeon).", "r²SCAN single point with band energies (4 atoms, 640 k-points, bands at 298 k-points): 5 s on 4 vCPUs (AMD EPYC).", "r²SCAN single point with density of states (4 atoms, 2,000 k-points): 7 s on 4 vCPUs (AMD EPYC).", "r²SCAN+SOC single point with density of states (4 atoms, 2,000 k-points): 12 s on 16 vCPUs (Intel Xeon).", "Together these used 13 vCPU-minutes."]}}